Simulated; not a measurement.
{"material": "Ni₂B on AlSb(001)", "family": "metallic compounds on III–V and II–VI semiconductors", "design": {"semiconductor": "AlSb", "face": "(001)", "contact": "Ni2B"}, "name": "Ni₂B on AlSb(001)", "semiconductor": "AlSb", "semiconductor_face": "(001)", "contact": "Ni2B", "contact_structure": "relaxed from COD 1511265", "contact_space_group": "I4/mcm", "spin": "none, so any magnetic order is left out", "terminating_element": null, "segregated_element": null, "method": "Periodic cells of alternating semiconductor and contact, each with two interfaces and its own orientation of the contact, which takes the strain. The learned potential PET-MAD chose each cell's endings and arrangement. Our DFT code then relaxed all but the semiconductor's middle in r²SCAN (PAW, 480 eV). A barrier joins r²SCAN's Fermi level to the bulk's HSE06 band edges through the electrostatic potential in that middle, with spin–orbit coupling in the valence edge. It and the interface energy are means of the cell's two interfaces. The interface energy is against the bulk semiconductor and the strained contact, whose strain energy is the learned potential's, at the chemical potentials given, which are in the middle of any range that is left free, and against the pure element for any added atoms. That with no reservoir has each cell at the potentials that favour it least, of those that the two crystals allow. A relaxation has settled once its forces are under 0.12 eV/Å and the next step promises under 0.03 eV, or once they are under 0.35 eV/Å and two steps have gained under 0.03 eV.", "check_against_measurements": {"summary": "This method failed its comparison with measurements on such contacts. Against 47 published barriers of cleanly laid contacts on III–V crystals, nearly all pure metals and two on an antimony-covered face, it was 0.30 eV off (root mean square), and 0.19 eV too low on average. The difference between two contacts on one crystal was 0.22 eV off, which is worse than the 0.17 eV of predicting none, though the difference between two semiconductors under one metal did beat that. These compounds, the ordered alloys and interface energies are unchecked. So these values are this method's, and aren't known to be a real contact's.", "properties": {}}, "notes": ["with one cell, the barrier is that of the arrangement found, and another search could give a different one", "every interface is clean and at 0 K; the search lets the outer 3 to 4 Å of each crystal mix, which for a reactive metal can take up most or all of the contact, as that may be only 11 Å thick", "the search is short and can miss the lowest arrangement, and the barriers have no image lowering or band bending", "the k-mesh is shifted to leave out the zone's centre, so states at a band's very edge aren't sampled; a negative barrier means that the Fermi level lies in the band, and its size is rough", "VASP supplied the band edges' small steps from the k-mesh to the true extrema, and the spin–orbit shift"], "electron_barrier_eV": 1.06, "hole_barrier_eV": 0.51, "hse06_band_gap_eV": 1.57, "interface_energy_J_per_m2": 0.81, "interface_energy_with_no_reservoir_J_per_m2": 1.12, "values_are": "means over the cells", "cells_without_a_result": 0, "barrier_standard_error_eV": 0.2, "barrier_standard_error_is": "from the difference between a cell's two interfaces", "chemical_potentials_against_the_elements_eV": {"Al": -0.27, "Sb": -0.27, "Ni": -0.22, "B": -0.43}, "cells": [{"contact_face": "(001)", "contact_strains_percent": [-0.8, -0.8], "area_angstrom2": 95.5, "formula": "Al46B48Ni106Sb40", "electron_barrier_eV": 1.06, "hole_barrier_eV": 0.51, "interface_energy_J_per_m2": 0.81, "rough_electron_barriers_at_the_semiconductors_upper_and_lower_faces_from_the_field_in_its_middle_eV": [0.86, 1.26], "k_mesh": [4, 4, 1], "largest_force_eV_per_angstrom": 0.049, "relaxation_settled": true, "thickest_mixed_layer_angstrom": 0.3, "contact_atoms": 154, "contact_atoms_over_3.6_angstrom_from_the_semiconductors": 96, "structure_from_the_learned_potential": {"lattice_angstrom": [[4.37, 8.74, 0.0], [-8.74, 4.37, 0.0], [-5.103, -2.212, 39.188]], "species": ["B", "B", "B", "B", "B", "B", "B", "B", "Ni", "Ni", "Ni", "Ni", "Ni", "Ni", "Ni", "Ni", "Ni", "Ni", "Ni", "Ni", "Ni", "Ni", "Ni", "Ni", "B", "B", "B", "B", "B", "B", "B", "B", "Ni", "Ni", "Ni", "Ni", "Ni", "Ni", "Ni", "Ni", "Ni", "Ni", "Ni", "Ni", "Ni", "Ni", "Al", "Ni", "Al", "Al", "Al", "Al", "Al", "Sb", "Sb", "Sb", "Sb", "Sb", "Al", "Al", "Al", "Al", "Al", "Sb", "Sb", "Sb", "Sb", "Sb", "Al", "Al", "Al", "Al", "Al", "Sb", "Sb", "Sb", "Sb", "Sb", "Al", "Al", "Al", "Al", "Al", "Sb", "Sb", "Sb", "Sb", "Sb", "Al", "Al", "Al", "Al", "Al", "Sb", "Sb", "Sb", "Sb", "Sb", "Al", "Al", "Al", "Al", "Al", "Sb", "Sb", "Sb", "Sb", "Sb", "Al", "Al", "Al", "Al", "Al", "Sb", "Sb", "Sb", "Sb", "Sb", "Al", "Al", "Al", "Al", "Al", "Sb", "Sb", "Sb", "Sb", "Sb", "Ni", "Al", "Ni", "Al", "Al", "Ni", "Al", "Ni", "Ni", "Ni", "Al", "Ni", "Ni", "Ni", "Ni", "Ni", "B", "B", "B", "B", "B", "B", "B", "B", "Ni", "Ni", "Ni", "Ni", "Ni", "Ni", "Ni", "Ni", "Ni", "Ni", "Ni", "Ni", "Ni", "Ni", "Ni", "Ni", "B", "B", "B", "B", "B", "B", "B", "B", "Ni", "Ni", "Ni", "Ni", "Ni", "Ni", "Ni", "Ni", "Ni", "Ni", "Ni", "Ni", "Ni", "Ni", "Ni", "Ni", "B", "B", "B", "B", "B", "B", "B", "B", "Ni", "Ni", "Ni", "Ni", "Ni", "Ni", "Ni", "Ni", "Ni", "Ni", "Ni", "Ni", "Ni", "Ni", "Ni", "Ni", "B", "B", "B", "B", "B", "B", "B", "B", "Ni", "Ni", "Ni", "Ni", "Ni", "Ni", "Ni", "Ni", "Ni", "Ni", "Ni", "Ni", "Ni", "Ni", "Ni", "Ni"], "cartesian_positions_angstrom": [[-5.048, 9.678, -15.852], [-7.251, 5.304, -15.865], [-1.803, 10.762, -15.866], [2.595, 8.577, -15.844], [-0.693, 7.497, -15.868], [-3.98, 6.406, -15.848], [-2.882, 3.107, -15.842], [0.415, 4.214, -15.822], [-0.688, 5.677, -14.866], [-2.889, 4.944, -14.862], [-4.738, 3.105, -14.845], [1.116, 7.501, -14.828], [-2.866, 12.245, -14.818], [-2.508, 7.479, -14.808], [-5.444, 5.337, -14.804], [1.507, 10.01, -14.801], [-0.315, 0.93, -14.788], [-7.249, 7.11, -14.788], [-0.729, 9.304, -14.792], [-3.251, 9.708, -14.78], [1.919, 5.29, -14.764], [-5.095, 11.492, -14.761], [-5.018, 7.879, -14.749], [-1.066, 3.164, -14.72], [-2.961, 3.063, -13.828], [0.496, 4.234, -13.781], [-3.967, 6.395, -13.688], [-0.709, 7.501, -13.694], [2.606, 8.612, -13.669], [-1.793, 10.774, -13.67], [-7.254, 5.34, -13.654], [-5.041, 9.689, -13.596], [-3.931, 4.531, -12.812], [0.291, 5.995, -12.794], [0.818, 8.5, -12.687], [-3.583, 10.767, -12.685], [-0.016, 10.828, -12.694], [-5.749, 6.351, -12.665], [-1.868, 1.733, -12.664], [-6.252, 3.854, -12.661], [-2.211, 6.473, -12.647], [4.381, 8.727, -12.632], [0.476, 2.524, -12.627], [-1.688, 8.967, -12.63], [-4.0, 8.21, -12.604], [2.657, 6.836, -12.592], [-1.463, 4.271, -12.56], [2.216, 4.356, -12.537], [-4.849, 9.732, -10.954], [-3.989, 5.898, -10.966], [2.555, 8.72, -10.921], [-4.772, 3.432, -10.762], [-0.119, 9.472, -10.757], [1.176, 6.187, -10.557], [-3.318, 12.146, -10.494], [-6.563, 7.251, -10.476], [-0.888, 2.607, -10.442], [-2.484, 8.023, -10.388], [-4.516, 8.713, -8.517], [-3.625, 4.427, -8.477], [0.913, 8.794, -8.432], [3.688, 8.713, -8.357], [-1.001, 4.361, -8.198], [-4.318, 2.224, -6.999], [-4.381, 6.536, -6.954], [-4.388, 10.888, -6.937], [-0.004, 2.17, -6.931], [0.01, 6.608, -7.013], [2.185, 6.555, -5.408], [-2.185, 2.185, -5.408], [-2.185, 6.555, -5.408], [-2.185, 10.925, -5.408], [-6.555, 6.555, -5.408], [2.185, 8.74, -3.863], [-2.185, 4.37, -3.863], [-2.185, 8.74, -3.863], [-6.555, 4.37, -3.863], [2.185, 4.37, -3.863], [-4.37, 8.74, -2.318], [0.0, 0.0, -2.318], [0.0, 4.37, -2.318], [0.0, 8.74, -2.318], [-4.37, 4.37, -2.318], [-4.37, 10.925, -0.772], [0.0, 2.185, -0.772], [0.0, 6.555, -0.772], [-4.37, 2.185, -0.772], [-4.37, 6.555, -0.772], [-2.185, 6.555, 0.772], [-2.185, 10.925, 0.772], [-6.555, 6.555, 0.772], [2.185, 6.555, 0.772], [-2.185, 2.185, 0.772], [-2.185, 8.74, 2.318], [-6.555, 4.37, 2.318], [2.185, 4.37, 2.318], [2.185, 8.74, 2.318], [-2.185, 4.37, 2.318], [0.0, 4.37, 3.863], [0.0, 8.74, 3.863], [-4.37, 4.37, 3.863], [-4.37, 8.74, 3.863], [-4.37, 13.11, 3.863], [0.0, 6.555, 5.408], [-4.37, 2.185, 5.408], [-4.37, 6.555, 5.408], [-4.37, 10.925, 5.408], [0.0, 2.185, 5.408], [-6.547, 6.581, 6.914], [2.184, 6.635, 6.937], [-2.195, 2.197, 6.972], [-2.189, 6.502, 6.968], [-2.185, 10.864, 6.93], [-6.526, 4.355, 8.389], [2.18, 4.427, 8.422], [-2.183, 8.686, 8.518], [2.219, 8.782, 8.578], [-2.252, 4.341, 8.601], [0.027, 4.353, 9.987], [-4.414, 8.768, 10.004], [-8.611, 4.389, 10.01], [-0.004, 8.729, 10.078], [-4.507, 4.374, 10.12], [0.053, 6.484, 11.524], [-3.984, 10.922, 11.518], [-4.975, 6.661, 11.568], [0.42, 2.217, 11.59], [-0.195, 10.88, 11.722], [-2.198, 10.63, 13.421], [1.818, 5.934, 13.517], [-6.669, 6.63, 13.562], [-2.473, 4.579, 13.637], [-2.503, 8.181, 13.636], [-2.875, 2.165, 13.656], [2.23, 8.668, 13.652], [-0.226, 8.952, 13.67], [0.014, 4.023, 13.684], [-5.035, 8.66, 13.698], [-7.246, 4.174, 13.702], [-4.784, 3.851, 13.703], [-4.762, 11.245, 13.805], [-0.812, 6.417, 13.819], [-4.118, 6.35, 13.828], [-0.346, 1.522, 13.831], [1.866, 4.033, 14.708], [-0.327, 10.774, 14.697], [-3.685, 9.76, 14.8], [-5.652, 5.32, 14.84], [-1.367, 3.005, 14.842], [0.603, 7.52, 14.901], [4.03, 8.582, 14.997], [-2.498, 6.375, 15.031], [-1.822, 9.755, 15.698], [0.802, 5.625, 15.716], [2.498, 7.482, 15.772], [-5.803, 7.096, 15.824], [-3.604, 7.907, 15.829], [-7.544, 5.272, 15.833], [-1.406, 4.868, 15.837], [-5.467, 9.632, 15.837], [-3.224, 3.065, 15.855], [-5.752, 3.476, 15.854], [0.706, 9.327, 15.854], [0.419, 3.094, 15.887], [-3.616, 11.497, 15.889], [-1.439, 1.271, 15.92], [-3.944, 5.27, 15.931], [-1.108, 7.515, 15.93], [0.739, 7.46, 16.884], [-3.619, 9.665, 16.89], [4.034, 8.559, 16.924], [-1.421, 3.095, 16.939], [-0.339, 10.751, 16.929], [-5.782, 5.278, 16.938], [-2.52, 6.379, 16.957], [1.843, 4.19, 16.914], [-0.698, 6.392, 18.02], [-5.084, 8.594, 17.982], [-2.888, 2.021, 18.004], [-7.259, 4.207, 17.986], [1.799, 5.997, 17.934], [-2.554, 8.196, 17.986], [-0.345, 1.636, 18.028], [-4.716, 3.816, 18.006], [2.221, 8.522, 17.967], [-2.146, 10.706, 17.949], [0.043, 4.16, 18.007], [-4.34, 6.365, 18.027], [-0.316, 8.926, 17.997], [-4.699, 11.104, 18.003], [-2.486, 4.561, 17.993], [-6.853, 6.75, 17.986], [0.757, 7.469, 19.049], [-3.616, 9.653, 19.051], [-1.427, 3.092, 19.071], [-5.798, 5.276, 19.062], [-2.517, 6.378, 19.055], [1.853, 4.191, 19.053], [-0.338, 10.74, 19.053], [4.032, 8.554, 19.044], [-3.977, 5.297, 20.134], [0.39, 3.115, 20.136], [-1.804, 9.685, 20.116], [2.567, 7.493, 20.111], [-1.447, 4.909, 20.131], [-5.818, 7.095, 20.124], [0.733, 9.28, 20.126], [-3.632, 11.467, 20.116], [-1.056, 7.453, 20.138], [-5.424, 9.632, 20.117], [-3.237, 3.068, 20.134], [-7.61, 5.256, 20.12], [-3.589, 7.841, 20.125], [0.785, 5.656, 20.104], [-5.777, 3.463, 20.12], [-1.406, 1.277, 20.142], [-2.517, 6.373, 21.189], [1.849, 4.188, 21.182], [-0.333, 10.74, 21.194], [4.035, 8.555, 21.186], [-5.795, 5.278, 21.188], [-1.425, 3.092, 21.197], [-3.61, 9.652, 21.195], [0.756, 7.467, 21.189], [-7.261, 4.205, 22.244], [-2.889, 2.03, 22.275], [-5.078, 8.576, 22.241], [-0.707, 6.398, 22.262], [-4.711, 3.815, 22.23], [-0.359, 1.629, 22.274], [-2.542, 8.183, 22.26], [1.823, 6.0, 22.239], [-4.325, 6.354, 22.25], [0.037, 4.166, 22.262], [-2.135, 10.702, 22.274], [2.224, 8.536, 22.254], [-6.868, 6.743, 22.256], [-2.483, 4.56, 22.272], [-4.69, 11.111, 22.228], [-0.306, 8.933, 22.263]]}, "structure_relaxed_in_r2scan": {"lattice_angstrom": [[4.37, 8.74, 0.0], [-8.74, 4.37, 0.0], [-5.103, -2.211, 39.184]], "species": ["B", "B", "B", "B", "B", "B", "B", "B", "Ni", "Ni", "Ni", "Ni", "Ni", "Ni", "Ni", "Ni", "Ni", "Ni", "Ni", "Ni", "Ni", "Ni", "Ni", "Ni", "B", "B", "B", "B", "B", "B", "B", "B", "Ni", "Ni", "Ni", "Ni", "Ni", "Ni", "Ni", "Ni", "Ni", "Ni", "Ni", "Ni", "Ni", "Ni", "Al", "Ni", "Al", "Al", "Al", "Al", "Al", "Sb", "Sb", "Sb", "Sb", "Sb", "Al", "Al", "Al", "Al", "Al", "Sb", "Sb", "Sb", "Sb", "Sb", "Al", "Al", "Al", "Al", "Al", "Sb", "Sb", "Sb", "Sb", "Sb", "Al", "Al", "Al", "Al", "Al", "Sb", "Sb", "Sb", "Sb", "Sb", "Al", "Al", "Al", "Al", "Al", "Sb", "Sb", "Sb", "Sb", "Sb", "Al", "Al", "Al", "Al", "Al", "Sb", "Sb", "Sb", "Sb", "Sb", "Al", "Al", "Al", "Al", "Al", "Sb", "Sb", "Sb", "Sb", "Sb", "Al", "Al", "Al", "Al", "Al", "Sb", "Sb", "Sb", "Sb", "Sb", "Ni", "Al", "Ni", "Al", "Al", "Ni", "Al", "Ni", "Ni", "Ni", "Al", "Ni", "Ni", "Ni", "Ni", "Ni", "B", "B", "B", "B", "B", "B", "B", "B", "Ni", "Ni", "Ni", "Ni", "Ni", "Ni", "Ni", "Ni", "Ni", "Ni", "Ni", "Ni", "Ni", "Ni", "Ni", "Ni", "B", "B", "B", "B", "B", "B", "B", "B", "Ni", "Ni", "Ni", "Ni", "Ni", "Ni", "Ni", "Ni", "Ni", "Ni", "Ni", "Ni", "Ni", "Ni", "Ni", "Ni", "B", "B", "B", "B", "B", "B", "B", "B", "Ni", "Ni", "Ni", "Ni", "Ni", "Ni", "Ni", "Ni", "Ni", "Ni", "Ni", "Ni", "Ni", "Ni", "Ni", "Ni", "B", "B", "B", "B", "B", "B", "B", "B", "Ni", "Ni", "Ni", "Ni", "Ni", "Ni", "Ni", "Ni", "Ni", "Ni", "Ni", "Ni", "Ni", "Ni", "Ni", "Ni"], "cartesian_positions_angstrom": [[-5.051, 9.679, -15.86], [-7.249, 5.308, -15.873], [-1.798, 10.767, -15.883], [2.593, 8.585, -15.872], [-0.69, 7.501, -15.872], [-3.975, 6.404, -15.868], [-2.882, 3.118, -15.857], [0.413, 4.222, -15.841], [-0.681, 5.684, -14.86], [-2.891, 4.946, -14.853], [-4.733, 3.106, -14.836], [1.123, 7.512, -14.833], [-2.863, 12.25, -14.819], [-2.508, 7.477, -14.809], [-5.44, 5.345, -14.811], [1.512, 10.027, -14.806], [-0.318, 0.935, -14.8], [-7.251, 7.124, -14.795], [-0.728, 9.314, -14.801], [-3.254, 9.714, -14.783], [1.91, 5.294, -14.78], [-5.098, 11.496, -14.768], [-5.013, 7.882, -14.761], [-1.064, 3.168, -14.718], [-2.958, 3.076, -13.828], [0.49, 4.235, -13.775], [-3.962, 6.399, -13.699], [-0.71, 7.518, -13.712], [2.601, 8.614, -13.701], [-1.795, 10.782, -13.684], [-7.255, 5.345, -13.692], [-5.041, 9.69, -13.632], [-3.931, 4.536, -12.801], [0.29, 6.01, -12.798], [0.813, 8.514, -12.705], [-3.581, 10.761, -12.675], [-0.018, 10.852, -12.682], [-5.75, 6.358, -12.671], [-1.868, 1.717, -12.664], [-6.263, 3.865, -12.661], [-2.2, 6.483, -12.64], [4.372, 8.717, -12.661], [0.474, 2.497, -12.638], [-1.682, 8.982, -12.64], [-4.005, 8.216, -12.601], [2.65, 6.844, -12.592], [-1.466, 4.274, -12.554], [2.21, 4.36, -12.552], [-4.86, 9.735, -10.939], [-3.98, 5.932, -10.977], [2.556, 8.701, -10.908], [-4.793, 3.458, -10.752], [-0.108, 9.478, -10.757], [1.193, 6.12, -10.559], [-3.327, 12.153, -10.511], [-6.535, 7.264, -10.464], [-0.866, 2.594, -10.445], [-2.486, 8.05, -10.387], [-4.501, 8.72, -8.495], [-3.64, 4.422, -8.459], [0.897, 8.746, -8.441], [3.69, 8.731, -8.375], [-1.004, 4.36, -8.24], [-4.32, 2.196, -7.002], [-4.387, 6.536, -6.954], [-4.387, 10.907, -6.934], [-0.014, 2.185, -6.935], [0.011, 6.585, -6.999], [2.185, 6.555, -5.408], [-2.185, 2.185, -5.408], [-2.185, 6.555, -5.408], [-2.185, 10.925, -5.408], [-6.555, 6.555, -5.408], [2.185, 8.74, -3.863], [-2.185, 4.37, -3.863], [-2.185, 8.74, -3.863], [-6.555, 4.37, -3.863], [2.185, 4.37, -3.863], [-4.37, 8.74, -2.318], [0.0, 0.0, -2.318], [0.0, 4.37, -2.318], [0.0, 8.74, -2.318], [-4.37, 4.37, -2.318], [-4.37, 10.925, -0.772], [0.0, 2.185, -0.772], [0.0, 6.555, -0.772], [-4.37, 2.185, -0.772], [-4.37, 6.555, -0.772], [-2.185, 6.555, 0.772], [-2.185, 10.925, 0.772], [-6.555, 6.555, 0.772], [2.185, 6.555, 0.772], [-2.185, 2.185, 0.772], [-2.185, 8.74, 2.318], [-6.555, 4.37, 2.318], [2.185, 4.37, 2.318], [2.185, 8.74, 2.318], [-2.185, 4.37, 2.318], [0.0, 4.37, 3.863], [0.0, 8.74, 3.863], [-4.37, 4.37, 3.863], [-4.37, 8.74, 3.863], [-4.37, 13.11, 3.863], [0.0, 6.555, 5.408], [-4.37, 2.185, 5.408], [-4.37, 6.555, 5.408], [-4.37, 10.925, 5.408], [0.0, 2.185, 5.408], [-6.547, 6.569, 6.92], [2.183, 6.624, 6.939], [-2.194, 2.197, 6.971], [-2.188, 6.505, 6.973], [-2.187, 10.867, 6.935], [-6.546, 4.347, 8.402], [2.167, 4.417, 8.411], [-2.184, 8.689, 8.52], [2.211, 8.781, 8.561], [-2.271, 4.338, 8.597], [0.014, 4.35, 9.986], [-4.43, 8.758, 9.998], [-8.64, 4.391, 10.032], [0.002, 8.736, 10.086], [-4.521, 4.372, 10.137], [0.107, 6.491, 11.514], [-3.991, 10.906, 11.523], [-5.006, 6.656, 11.555], [0.428, 2.225, 11.593], [-0.22, 10.874, 11.756], [-2.216, 10.634, 13.415], [1.837, 5.929, 13.522], [-6.668, 6.619, 13.567], [-2.462, 4.577, 13.637], [-2.5, 8.187, 13.637], [-2.867, 2.164, 13.668], [2.226, 8.672, 13.652], [-0.229, 8.971, 13.666], [0.023, 4.034, 13.709], [-5.026, 8.658, 13.711], [-7.228, 4.171, 13.726], [-4.775, 3.838, 13.703], [-4.757, 11.261, 13.798], [-0.811, 6.436, 13.803], [-4.116, 6.348, 13.817], [-0.34, 1.514, 13.827], [1.871, 4.03, 14.702], [-0.323, 10.782, 14.714], [-3.684, 9.754, 14.808], [-5.656, 5.322, 14.846], [-1.357, 3.013, 14.845], [0.626, 7.524, 14.883], [4.035, 8.581, 15.004], [-2.495, 6.382, 15.022], [-1.82, 9.752, 15.715], [0.811, 5.628, 15.727], [2.497, 7.485, 15.783], [-5.804, 7.107, 15.851], [-3.598, 7.899, 15.83], [-7.54, 5.276, 15.839], [-1.405, 4.878, 15.841], [-5.463, 9.632, 15.854], [-3.214, 3.069, 15.863], [-5.746, 3.477, 15.853], [0.706, 9.327, 15.857], [0.429, 3.099, 15.901], [-3.617, 11.492, 15.895], [-1.429, 1.28, 15.921], [-3.946, 5.285, 15.928], [-1.087, 7.506, 15.924], [0.743, 7.462, 16.908], [-3.62, 9.666, 16.91], [4.037, 8.56, 16.941], [-1.411, 3.098, 16.955], [-0.336, 10.754, 16.932], [-5.778, 5.283, 16.949], [-2.513, 6.379, 16.969], [1.849, 4.188, 16.951], [-0.699, 6.391, 18.015], [-5.08, 8.59, 17.995], [-2.885, 2.022, 18.007], [-7.253, 4.207, 17.979], [1.803, 5.999, 17.941], [-2.554, 8.198, 17.977], [-0.341, 1.635, 18.022], [-4.714, 3.818, 18.002], [2.214, 8.527, 17.96], [-2.146, 10.706, 17.956], [0.042, 4.165, 18.011], [-4.34, 6.366, 18.025], [-0.318, 8.928, 17.989], [-4.701, 11.105, 18.0], [-2.485, 4.559, 17.986], [-6.856, 6.747, 18.001], [0.755, 7.471, 19.047], [-3.616, 9.658, 19.05], [-1.424, 3.094, 19.066], [-5.793, 5.278, 19.063], [-2.516, 6.379, 19.05], [1.852, 4.194, 19.058], [-0.336, 10.743, 19.044], [4.032, 8.555, 19.035], [-3.975, 5.302, 20.129], [0.391, 3.115, 20.138], [-1.807, 9.687, 20.12], [2.568, 7.497, 20.104], [-1.445, 4.911, 20.122], [-5.815, 7.098, 20.129], [0.729, 9.281, 20.117], [-3.634, 11.469, 20.112], [-1.058, 7.456, 20.128], [-5.425, 9.633, 20.124], [-3.237, 3.072, 20.127], [-7.61, 5.254, 20.112], [-3.584, 7.845, 20.116], [0.786, 5.66, 20.105], [-5.774, 3.464, 20.117], [-1.406, 1.28, 20.134], [-2.515, 6.375, 21.185], [1.85, 4.19, 21.18], [-0.332, 10.741, 21.185], [4.035, 8.558, 21.182], [-5.794, 5.279, 21.179], [-1.426, 3.093, 21.186], [-3.609, 9.655, 21.189], [0.755, 7.471, 21.184], [-7.258, 4.208, 22.238], [-2.887, 2.026, 22.265], [-5.075, 8.574, 22.246], [-0.707, 6.4, 22.256], [-4.71, 3.815, 22.233], [-0.358, 1.63, 22.266], [-2.538, 8.191, 22.254], [1.824, 6.0, 22.237], [-4.331, 6.357, 22.245], [0.034, 4.169, 22.259], [-2.137, 10.712, 22.273], [2.225, 8.539, 22.246], [-6.873, 6.743, 22.25], [-2.484, 4.56, 22.259], [-4.69, 11.114, 22.233], [-0.306, 8.939, 22.26]]}}], "notes_on_the_results": {"notes": ["the search could add or remove atoms at the chemical potentials given, as if from a reservoir, and the interface energy includes what that gained; had the two crystals been their only source, with pure elements left over, the same cells would give 1.12 J/m², or less if those elements reacted in turn"]}, "run_times": ["structure search with the learned potential PET-MAD, 3 runs (240 to 301 atoms): 1,424 to 1,633 s each on 16 vCPUs (AMD EPYC).", "r²SCAN relaxation in our DFT code (240 atoms): 183 s on 60 vCPUs (AMD EPYC).", "r²SCAN single point in our DFT code (240 atoms): 1,367 s on 60 vCPUs (AMD EPYC)."]}